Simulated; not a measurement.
{"formula": "La2RuRh3Ge4", "space_group": "P-4m2", "property": "electric field gradients and quadrupole couplings", "method": {"name": "r²SCAN", "program": "dft", "known_error": "In our tests on 74 crystals, 83 quadrupole couplings of various elements lay typically 10% from the measured ones, and within 25% four times in five, though small ones can be far off."}, "notes": ["The gradients are for atoms at rest. Vzz is the tensor's principal value of largest size. A coupling is the size of eQVzz/h, for the isotope's tabulated quadrupole moment Q (Stone, IAEA, INDC(NDS)-0833, 2021). A site's number counts its element's sites in the structure's order."], "caution": "Some of these results are doubtful; see the notes after them.", "values": {"sites": {"La": {"Vzz_1e21_V_per_m2": -8.62, "asymmetry": 0.06, "Vzz_axis": "along c", "isotope": "139La", "quadrupole_coupling_size_MHz": 43.0, "highest_NQR_line_MHz": 9.2}, "Ru": {"Vzz_1e21_V_per_m2": null}, "Rh1": {"Vzz_1e21_V_per_m2": 1.58, "asymmetry": 0.0}, "Rh2": {"Vzz_1e21_V_per_m2": -3.96, "asymmetry": 0.0}, "Rh3": {"Vzz_1e21_V_per_m2": -3.74, "asymmetry": 0.0}, "Ge1": {"Vzz_1e21_V_per_m2": 5.03, "asymmetry": 0.04, "isotope": "73Ge", "quadrupole_coupling_size_MHz": 23.8, "highest_NQR_line_MHz": 3.97}, "Ge2": {"Vzz_1e21_V_per_m2": 7.61, "asymmetry": 0.44, "isotope": "73Ge", "quadrupole_coupling_size_MHz": 36.0, "highest_NQR_line_MHz": 5.91}}}, "structure": {"cell": {"a": 4.222, "c": 10.489}, "sites": [["La", "2g", 0, 0.5, 0.247], ["Ru", "1a", 0, 0, 0], ["Rh", "1b", 0.5, 0.5, 0], ["Rh", "1c", 0.5, 0.5, 0.5], ["Rh", "1d", 0, 0, 0.5], ["Ge", "2g", 0, 0.5, 0.622], ["Ge", "2g", 0, 0.5, 0.8827]], "relaxed_in": "r²SCAN", "starting_structure": "a guess, made by putting other elements into another crystal's structure, and relaxing or resizing it with learned potentials"}, "ground_state": {"method": "r²SCAN", "program": "dft", "energy_above_hull_meV_per_atom": 0, "magnetic_order": "none"}, "notes_on_the_results": {"notes": ["In 10²¹ V/m², Vzz comes out as −0.06 (asymmetry 0.00) at Ru. That isn't given as a value, since it changes much with the k-points.", "At Rh1, Rh2, Rh3, Ge1 and Ge2, a coarser mesh of k-points may change the gradient by up to a quarter, or by 0.04 × 10²¹ V/m² where it is small."]}, "run_times": {"this_property": ["r²SCAN single point with electric field gradients (10 atoms, 2,250 k-points): 37 s on 16 vCPUs (AMD EPYC).", "r²SCAN single point with electric field gradients (10 atoms, 968 k-points): 57 s on 4 vCPUs (AMD EPYC).", "Together these used 14 vCPU-minutes."]}}